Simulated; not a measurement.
{"step": "SiI* + H* → HI* + Si*", "covered_by": "O*, 15 in the cell, or 13.0 a nm²", "face": "NiSi(111)", "about": "Part of a network of reactions for the thermal atomic layer deposition of NiSi on itself. The slab was cut from the crystal at rev-vdW-DF2's lattice (a = 5.156, b = 3.364, c = 5.600 Å), and is 8.2 Å thick, with its lowest 57% of atoms held and Ni and Si outermost. In rev-vdW-DF2 it had the lowest surface energy, by only 1 to 3%, of 39 endings of 9 low-index faces that aren't polar, each in its smallest cell, at chemical potentials midway between those of the film's equilibria with its two neighbouring solids. In rev-vdW-DF2's tests of this slab with Cl, CO and an adatom, a finer k-mesh than the energies' moved an energy of adsorption by up to 0.01 eV (0.8%), a wider cell (where the site was the same) by 0.009 eV (0.7%), and more held layers by 0.03 eV (2.3%), where the percentages are of those energies' mean size.", "method": "Plane-wave PAW DFT in our DFT code. rev-vdW-DF2 made the structures and vibrations, from starts that learned potentials proposed, and r²SCAN+rVV10, optB88-vdW and RPBE are single points on those structures. optB88-vdW is close kin to rev-vdW-DF2, so their agreement shows little. RPBE has no dispersion, so it binds large fragments too weakly, to the slab and to each other. A star marks what is adsorbed. Energies are electronic, with no zero-point energy unless they say so. PET-MAD ran with D3 dispersion. The slab is Ni42Si48, with its lowest 51 atoms held, in a cell of 1.16 nm² by 25 Å, with a dipole correction. Its k-mesh is 2×2 shifted for structures and 3×3 shifted for energies, which are extrapolated from a Gaussian smearing of 0.2 eV. Each energy had a search for lower electronic states. rev-vdW-DF2's also tested for a magnet, and the other methods have spin only where it found one. In a bond or a structure the slab's atoms are marked (s) and the layer's (l), and z is from the slab's highest atom under the layer alone. Atoms count as bonded within 1.22 times the sum of their covalent radii plus 0.1 Å, and hollows of different stacking aren't told apart. Wavenumbers are with the slab held still, so by the reduced mass the stretch of a bond to one of its atoms is too low, by up to about half where that atom is much the lighter. The layer is held still too, so the stretch of a heavy atom's bond to one of its light atoms can be several times too low. The layer's copies are spectators, and whatever the equation names is added to them. Every structure has that same count, which stay whole on the slab but are arranged anew, and its energy is taken against the layer alone, as its own search arranged it, which needn't be the lowest way. What is added can squeeze the spectators into the rest of a small cell, which can cost more than on a wide face at this coverage. Only a metal atom that is added, bare or in a complex, may bond to spectators, and not if one of its ligands is their like. Any other bond to one counts as another species, and so as another step. Whether such a layer would form, or last at a process's temperature, isn't tested here. Each reactant and product is at its lowest found, in a cell of its own with the whole layer.", "the_layer_alone_in_rev-vdW-DF2": {"copies_by_their_bonds": {"O to 2 Si": 9, "O to 1 Ni and 2 Si": 3, "O to 2 Ni and 1 Si": 2, "O to 3 Si": 1}, "copies_under_a_slab_atom": 1, "it_rebuilds_the_face": "It moves atoms of the slab by up to about 1.6 Å."}, "search": "The learned potential PET-MAD began 36 scans and 80 guesses with the bonds half made, tried tops in 144 further arrangements of the spectators, and refined the lowest.", "known_errors": ["Against 15 barriers of small molecules on Ru, Rh, Ir and NiAl, derived from measurements (three are those of functionals that match molecular beams, one of them RPBE), the mean absolute error was 0.41 eV (46% of the mean size) in rev-vdW-DF2, 0.50 (55%) in r²SCAN+rVV10, 0.35 (39%) in optB88-vdW and 0.16 (18%) in RPBE. On average rev-vdW-DF2 put the 7 from the gas 0.56 eV (77%) too low, the 5 splittings on the surface 0.29 eV (31%) too low and the 3 recombinations 0.28 eV (22%) too high. In rev-vdW-DF2, 29 differences between them of over 0.2 eV (0.87 on average) were 58% off, and 86% had the right sign. So rev-vdW-DF2 missed our pass mark (0.2 eV and 25%, with differences under 50% off and 85% right in sign). RPBE met it. Trends between faces are barely tested. No measured case had a halogen, a precursor or a large ligand, or was on Mo or a silicide.", "That check is of clean faces. Among spectators only two values were checked, water's binding among O on Ru and CO's barrier to burning among O on Rh (with 0.44 of a layer, against the measured 0.5), and the mean absolute error was 0.18 eV (20% of the mean size) in rev-vdW-DF2, 0.33 (37%) in r²SCAN+rVV10, 0.18 (21%) in optB88-vdW and 0.27 (30%) in RPBE. These are too few for a pass.", "A lower arrangement may exist. A fragment that is no step's reactant has seldom had such a start.", "Of 161 random states and tops on covered faces, a search twice as long from another seed found one lower by over 0.1 eV for 29 (18%), by 1.12 eV at most, and only a higher one for 25. It found one for 1 of the 2 that had none.", "In 14 random cases with no spin in the narrower cells, VASP's r²SCAN+rVV10 gave the saddles' heights over their two ends within 0.008 eV of this program's on average (1.0% of their mean size), and 0.04 eV at worst."], "outcome": "Its barrier is unknown, which doesn't show that the step is slow. At the top that was found, a spectator had reacted or been pushed off, or an atom of the slab had left its site. That may mean that the layer leaves it no room or reacts with it, or only that the search failed.", "reaction_energy_eV": {"clean": {"rev-vdW-DF2": 1.52, "r²SCAN+rVV10": 1.73, "optB88-vdW": 1.56, "RPBE": 1.57}}, "notes": ["HI* is bound differently on the clean face (no bond to the slab), so the two faces' values are of unlike states."], "doubts": ["Some of these results are doubtful; see the notes after them."], "notes_on_the_results": {"doubts": ["SiI*, with the layer, moves an atom of the slab by about 1.93 Å, so it doesn't simply lie on the face as that was cut.", "In rev-vdW-DF2 1 of 3 starts of SiI* didn't stay as they were. The lowest of those moved an atom of the surface by 2.3 Å, 0.48 eV below the given state, which may be short-lived.", "H*, with the layer, moves an atom of the slab by about 1.79 Å, so it doesn't simply lie on the face as that was cut.", "In rev-vdW-DF2 2 of 4 starts of H* didn't stay as they were. The lowest of those moved an atom of the surface by 3.3 Å, 1.12 eV below the given state, which may be short-lived.", "HI*, with the layer, moves an atom of the slab by about 1.79 Å, so it doesn't simply lie on the face as that was cut.", "In rev-vdW-DF2 3 of 5 starts of HI* on the clean face didn't stay as they were. The lowest of those became H* + I*, 1.50 eV below the given state, which may be short-lived.", "Si*, with the layer, moves an atom of the slab by about 1.91 Å, so it doesn't simply lie on the face as that was cut."]}, "run_times": ["a search for a fragment's layers with the learned potential PET-MAD (111 atoms): 2,216 s on 16 vCPUs (AMD EPYC).", "anneals by molecular dynamics, and relaxations with a learned potential, and not DFT (105 atoms): 117 s on one shared H100.", "relaxations with a learned potential, and not DFT (105 atoms): 2 s on one shared H100.", "rev-vdW-DF2 relaxation of a slab in our DFT code, 2 runs (105 atoms): 101 to 128 s each on 16 vCPUs (AMD EPYC).", "rev-vdW-DF2 single point on a slab in our DFT code, with a search for lower electronic states, 4 runs (105 to 108 atoms): 35 to 595 s each on 16 vCPUs (AMD EPYC).", "a search for a fragment's poses with the learned potential PET-MAD (92 atoms): 190 s on 16 vCPUs (AMD EPYC).", "a search for a step's saddles with the learned potential PET-MAD, 2 runs (93 to 108 atoms): 2,035 to 4,901 s each on 16 vCPUs (AMD EPYC).", "a search for a fragment's poses among spectators with the learned potential PET-MAD (107 atoms): 1,446 s on 16 vCPUs (Intel Xeon).", "rev-vdW-DF2 search for a saddle and its ends in our DFT code, with the learned potential PET-MAD choosing the steps (108 atoms): 1,544 s on 16 vCPUs (AMD EPYC).", "r²SCAN+rVV10 single point on a slab in our DFT code, with a search for lower electronic states, 2 runs (105 to 108 atoms): 152 to 195 s each on 16 vCPUs (AMD EPYC).", "optB88-vdW single point on a slab in our DFT code, with a search for lower electronic states, 2 runs (105 to 108 atoms): 51 to 71 s each on 16 vCPUs (AMD EPYC).", "RPBE single point on a slab in our DFT code, with a search for lower electronic states, 2 runs (105 to 108 atoms): 41 to 43 s each on 16 vCPUs (AMD EPYC).", "rev-vdW-DF2 force constants of an adsorbate by finite differences in our DFT code (108 atoms): 494 s on 16 vCPUs (Intel Xeon)."]}